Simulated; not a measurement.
{"formula": "InSb", "space_group": "F-43m", "property": "a dopant's or impurity's charge states, levels and formation energy", "of": {"defect": "Si on Sb's site"}, "series": ["Guests on Sb's site in InSb (F-43m)", "Si on Sb's site in different crystals"], "results": {"r²SCAN+rVV10": {"method": {"name": "r²SCAN+rVV10 supercell at one k-point, searched from several starting structures in PBEsol, corrected for its size, and set against HSE06's band edges, with the energies of the states that are stable or nearly so from a larger supercell of 128 atoms at four k-points", "program": "VASP 6.6.1 for the supercells and the alignment of the band edges, and our DFT code for the host's permittivities, gap in HSE06 and competing phases, with our own scripts for the search, the relaxations and the size correction", "known_error": "As it's run here, 23 levels of single acceptors were 0.20 eV from measured ones on average, or 48% of their mean depth, and mostly too deep. It gave no value for 1 more, which may be the harder ones. For impurities of all sorts it missed our pass mark in Ge, since it lacked over a fifth of the levels and it often mistook the change from one guest to another: 29 levels were 24% of the gap off on average, and mostly too high. The tests of the method as it's run here weren't blind: the calculation, and our rules for which values count, were refined after results on those cases had been seen, though nothing was fitted to them. With earlier builds and no larger supercell, a blind test missed our pass mark on 15 acceptors, whose depths were 0.20 eV from measured ones on average (75% of the mean depth), and mostly too large. Formation energies were checked only for 8 interstitial 3d metals in Si, and were 0.43 eV (16%) from measured ones on average, and mostly too low.", "formation_energies": "They are VASP's, all raised by 0.02 eV, which is our DFT code's difference from it on single points at a charge of −1, each with its own elements. That is because VASP's PAW files here are lighter."}, "values": {"host_band_gap_in_HSE06_eV": 0.36, "stable_charges": [0, -1], "transition_levels": [{"charges": "0/-1", "rests_on": "a hydrogen-like model with r²SCAN's band mass", "above_valence_band_eV": 0.02, "below_conduction_band_eV": 0.34, "kind": "shallow acceptor"}], "formation_energy_with_fermi_level_at_valence_band_top_eV": {"0": 0.95, "-1": 0.97}, "formation_energy_with_fermi_level_in_mid_gap_eV": 0.79, "growth_for_these_energies": {"favours_the_defect": "most", "chemical_potentials_from_elements_at_0_K_eV": {"Si": 0.0, "Sb": -0.41}, "in_equilibrium_with": ["elemental In", "elemental Si"]}}, "bader_charges": {"method": "Bader's partition of r²SCAN+rVV10's density in our DFT code, on VASP's structures and spins, in units of e. They are usually much smaller than formal charges.", "by_the_cell's_charge": {"−1": {"guest": -0.42, "atom_that_it_replaces": -0.53, "nearest_neighbours": [{"element": "In", "count": 4, "mean_charge": 0.48, "in_the_perfect_crystal": 0.53}]}}}, "second_code": {"method": "Our DFT code repeated the stable states in r²SCAN+rVV10 as single points on VASP's structures and spins, with its own PAW files and its own energies of the elements. It then searched each for a lower electronic state, with the spin free and the atoms held. The structures, the band edges, any change in a larger supercell and any hydrogen-like estimate are taken from the first calculation, so those aren't checked.", "formation_energy_from_the_elements_in_mid_gap": {"VASP_eV": 1.18, "dft_eV": 1.19, "difference_as_percent": 1.4}, "search_by_charge": {"−1": "It found no state more than 0.05 eV lower."}}}, "HSE06": {"method": {"name": "HSE06 supercell at one k-point, with the atoms relaxed from where r²SCAN+rVV10 left them after a search in PBEsol, and corrected for its size, with r²SCAN+rVV10's changes of energy in a larger supercell of 128 atoms at four k-points", "program": "Our DFT code, after the semilocal runs in VASP 6.6.1, with our own scripts for the search, the relaxations and the size correction", "known_error": "As it's run here, 22 levels of single acceptors were 0.12 eV from measured ones on average, or 29% of their mean depth. It gave no value for 2 more, which may be the harder ones. For impurities of all sorts it missed our pass mark in Ge, since it lacked over a fifth of the levels and it often mistook the change from one guest to another: 30 levels were 24% of the gap off on average, and mostly too high. The tests of the method as it's run here weren't blind: the calculation, and our rules for which values count, were refined after results on those cases had been seen, though nothing was fitted to them."}, "values": {"host_band_gap_eV": 0.36, "stable_charges": [0, -1], "transition_levels": [{"charges": "0/-1", "rests_on": "a hydrogen-like model with r²SCAN's band mass", "above_valence_band_eV": 0.02, "below_conduction_band_eV": 0.35, "kind": "shallow acceptor"}]}}, "DD-RSH-CAM": {"method": {"name": "DD-RSH-CAM supercell at one k-point, with the atoms relaxed from where r²SCAN+rVV10 left them after a search in PBEsol, and corrected for its size, with r²SCAN+rVV10's changes of energy in a larger supercell of 128 atoms at four k-points", "program": "Our DFT code, after the semilocal runs in VASP 6.6.1, with our own scripts for the search, the relaxations and the size correction", "known_error": "As it's run here, 20 levels of single acceptors were 0.53 eV from measured ones on average, or 122% of their mean depth, and mostly too deep. We count that as a miss. It gave no value for 4 more, which may be the harder ones. For impurities of all sorts it missed our pass mark in Ge, since it lacked over a fifth of the levels and it often mistook the change from one guest to another: 30 levels were 23% of the gap off on average, and mostly too high. The tests of the method as it's run here weren't blind: the calculation, and our rules for which values count, were refined after results on those cases had been seen, though nothing was fitted to them."}, "values": {"host_band_gap_eV": 0.44, "stable_charges": [0, -1], "transition_levels": [{"charges": "0/-1", "rests_on": "a hydrogen-like model with r²SCAN's band mass", "above_valence_band_eV": 0.02, "below_conduction_band_eV": 0.42, "kind": "shallow acceptor"}]}}}, "agreement": "The functionals r²SCAN+rVV10, HSE06 and DD-RSH-CAM agree that this defect can turn negative (an acceptor level), and that it is stable at a charge of 0 and −1. A level counts here however deep it is, and needn't dope the crystal. The one level that can be compared is (0/−1): r²SCAN+rVV10, HSE06 and DD-RSH-CAM make it shallow by the same hydrogen-like model, and differ by 1% of the gap. These results aren't independent: the hybrids start from r²SCAN+rVV10's structures and spins, or from each other's, and try no other charge, and r²SCAN+rVV10 takes HSE06's band edges.", "formation_energy_from_the_elements_in_mid_gap": {"about": "The guest comes from its element at 0 K, and any atom that it replaces returns to its own, so no compound limits their chemical potentials. The Fermi level is in the middle of HSE06's gap, and each method has its own lowest charge there. The elements have r²SCAN's structures and magnetic orders in each method, but for weak moments and moves worth under 0.05 eV, and any change that r²SCAN found in a larger supercell is added in each. Unless it's noted otherwise, the r²SCAN and rev-vdW-DF2 values are VASP's, shifted by our DFT code's difference from it on single points in r²SCAN. The HSE06 value comes from the same code and supercells as its levels, with no dispersion forces. The rev-vdW-DF2 value comes from single points in VASP on r²SCAN's structures and spins, at each charge within 0.5 eV of the lowest in r²SCAN. HSE06's and rev-vdW-DF2's formation energies haven't been checked against measurements.", "r²SCAN+rVV10": {"program": "VASP, shifted towards our DFT code", "charge": -1, "energy_eV": 1.19}, "HSE06": {"program": "our DFT code", "charge": -1, "energy_eV": 1.21, "by_charge_with_fermi_level_at_valence_band_top_eV": {"−1": 1.39}}, "rev-vdW-DF2": {"program": "VASP, shifted towards our DFT code", "charge": -1, "energy_eV": 0.91}, "agreement": {"on_the_sign": "they agree", "spread_eV": 0.3, "spread_as_percent_of_the_mean_size": 27}}, "explaining_quantities": {"about": "These are for the first supercell, and the charges that came out stable, except those whose energy is only an estimate. Each functional relaxes from the last one's structure, and stops once it's predicted to gain under 8 meV more (16 in r²SCAN, after its first step), so distances may be a few hundredths of an Å off its own minimum, or still the last one's. One k-point can split bonds that should be equal, by as much as 6% for a soft centre in a narrow gap, and so a splitting of that size doesn't show a real distortion. A guest's move off its site may be false too. Orbitals are Kohn–Sham ones at the supercell's one k-point, which misses the band edges, and count from that functional's own valence-band top with no correction for the cell's charge, so they aren't transition levels. The nearest atoms needn't all be bonded.", "host_band_edges_on_r²SCAN+rVV10's_structure_with_the_mean_potentials_aligned": {"r²SCAN+rVV10": {"valence_band_top_eV": 0.0, "conduction_band_bottom_eV": 0.11}, "HSE06": {"valence_band_top_eV": -0.2, "conduction_band_bottom_eV": 0.16}}, "host_static_permittivity_in_HSE06_principal_values": [16.0, 16.0, 16.0], "r²SCAN+rVV10": {"moments_and_shares": "within VASP's atomic spheres", "nearest_atoms_of_the_replaced_atom_Å": {"In": [2.82, 2.82, 2.82, 2.82]}, "by_charge": {"-1": {"no_atom_moved_in_this_functional": true, "nearest_atoms_Å": {"In": [2.6, 2.6, 2.61, 2.61]}, "guest_off_its_site_Å": 0.02, "largest_move_of_a_host_atom_Å": 0.23, "the_cell's_moment_μB": 0, "highest_filled_orbital": {"eV": -0.06, "percent_on_the_guest": 3}, "lowest_empty_orbital": {"eV": 1.23, "percent_on_the_guest": 1}}}}, "HSE06": {"moments_and_shares": "Hirshfeld's and Voronoi's, in our DFT code", "nearest_atoms_of_the_replaced_atom_Å": {"In": [2.82, 2.82, 2.82, 2.82]}, "by_charge": {"-1": {"no_atom_moved_in_this_functional": true, "nearest_atoms_Å": {"In": [2.6, 2.6, 2.61, 2.61]}, "guest_off_its_site_Å": 0.02, "largest_move_of_a_host_atom_Å": 0.23, "the_cell's_moment_μB": 0, "highest_filled_orbital": {"eV": -0.11, "percent_on_the_guest": 3}, "lowest_empty_orbital": {"eV": 1.58, "percent_on_the_guest": 1}}}}, "DD-RSH-CAM": {"moments_and_shares": "Hirshfeld's and Voronoi's, in our DFT code", "nearest_atoms_of_the_replaced_atom_Å": {"In": [2.82, 2.82, 2.82, 2.82]}, "by_charge": {"-1": {"no_atom_moved_in_this_functional": true, "nearest_atoms_Å": {"In": [2.6, 2.6, 2.61, 2.61]}, "guest_off_its_site_Å": 0.02, "largest_move_of_a_host_atom_Å": 0.23, "the_cell's_moment_μB": 0, "highest_filled_orbital": {"eV": -0.09, "percent_on_the_guest": 4}, "lowest_empty_orbital": {"eV": 1.6, "percent_on_the_guest": 2}}}}}, "structure": {"host": {"relaxed_in": "r²SCAN+rVV10", "relaxed_by": "our DFT code", "cell": {"a": 6.521}, "sites": [["In", "4a", 0, 0, 0], ["Sb", "4c", 0.25, 0.25, 0.25]], "starting_structure": "a measured one from the Crystallography Open Database"}, "defect_in_r²SCAN+rVV10": {"supercell_vectors_Å": [[9.781, 0.0, -9.781], [0.0, 9.781, -9.781], [9.781, 9.781, 0.0]], "the_16_nearest_atoms_from_the_guest_by_charge_Å": {"-1": [["In", -1.52, 1.48, 1.51], ["In", 1.51, 1.48, -1.51], ["In", -1.5, -1.52, -1.5], ["In", 1.5, -1.53, 1.5], ["Sb", -0.03, 3.21, 3.22], ["Sb", 3.23, 3.21, -0.04], ["Sb", -3.23, 3.22, 0.03], ["Sb", 0.03, 3.22, -3.24], ["Sb", 3.23, -0.05, 3.22], ["Sb", -3.23, -0.05, -3.23], ["Sb", -3.24, 0.0, 3.23], ["Sb", 3.24, 0.01, -3.24], ["Sb", -3.23, -3.25, -0.02], ["Sb", 0.02, -3.25, 3.23], ["Sb", 3.23, -3.25, 0.02], ["Sb", -0.02, -3.25, -3.24]]}}}, "notes": {"on all the methods": ["Charges from +1 to −1 were calculated, in a supercell of 54 atoms whose images lie 13.8 Å apart. There, at one mean-value k-point, away from Γ, VASP relaxed twelve defect structures with PBEsol, and then, with r²SCAN+rVV10, the best at each charge that the defect held. A relaxation stops, often at its first step in the second functional, once it is predicted to gain under 4 meV more in the first or 8 meV in the second (16 after its first step), and that gain is counted. One that runs out of steps may have up to 50 meV left. The size correction (after Kumagai and Oba) uses a static permittivity of 16.0, from our DFT code's perturbation theory with HSE06. That permittivity may not be converged. Of the structures in PBEsol, 4 began from random distortions, at a charge of −1. Where PBEsol left other forms near the best there, the lowest few were relaxed in r²SCAN+rVV10 too. That stage found no clearly lower state that is counted.", "At a charge of −1, it has 4 In at 2.61 Å, where Sb had 4 In at 2.82 Å.", "Only the nearest neighbours are listed, so longer bonds may be left out.", "Every value leaves out spin–orbit coupling.", "The host was relaxed with its symmetry kept. On a coarser k-mesh that both codes took, VASP's gap with the supercell's PAW files differs from our DFT code's in HSE06 by +0.021 eV (+5.8%), and in DD-RSH-CAM by +0.098 eV (+22.5%). The conduction-band bottom is set by our DFT code's gap, so depths below it from VASP's cells would change by as much against VASP's own.", "DD-RSH-CAM's share of exact exchange comes from the electronic permittivity in HSE06, since r²SCAN nearly closes the gap, and wasn't made self-consistent. Fitted to the screening in the random-phase approximation on r²SCAN's bands, its inverse range is 1.12 Å⁻¹.", "Spin–orbit coupling closes the host's gap in r²SCAN, or nearly does, and may invert its bands, so that gap's change may understate how far the edges move.", "The search can still miss a lower structure. In 91 settled defects of a random sample, twelve further random starting structures at each charge that they held lowered the least energy at some Fermi level by over 0.1 eV in 11, in r²SCAN's first supercell. The median of those falls was 0.4 eV (17% of the gap), and the largest 1.9 eV. Counting unstable charges too, 27 of 424 states fell by over 0.1 eV. This record's values include no such further random structures.", "To scale any error here, 0.1 eV is 28% of this crystal's gap in HSE06. The tests and other runs of ours that the methods' notes cite mostly used earlier builds of the programs."], "on r²SCAN+rVV10": ["Aligned by the mean electrostatic potential, HSE06's valence-band top lies 0.20 eV below r²SCAN+rVV10's, and its conduction-band bottom 0.05 eV above r²SCAN+rVV10's, whose gap is 0.11 eV with the supercell's settings. Spin–orbit coupling is left out, and may narrow that gap by up to a few tenths of an eV. Unless it is said below, a deep level stays put while those edges move, so its depth changes by that edge's shift.", "With r²SCAN+rVV10, VASP also relaxed the states that are stable or nearly so in a larger supercell, of 128 atoms whose images lie 18.4 Å apart, and corrected them likewise. That changed their energies by −0.02 eV at −1. In that cell they and the perfect crystal were last relaxed with four k-points in place of one, which by itself changed their energies by up to 0.01 eV. The results include those changes, while the structures are the first cell's. Any other charge takes the change of the nearest one that was repeated. Counting from the valence-band top, the first cell alone gave (0/−1) shallow, about 0.016 eV from the valence-band top by a hydrogen-like model.", "The level (0/−1) is shallow: no deeper state of its hole was found by a search that began in PBEsol, and a hydrogen-like model with a calculated band mass of 0.31 free-electron masses binds it by roughly 0.016 eV.", "The chemical potentials rest on energies at 0 K in r²SCAN+rVV10, by our DFT code, of the elements, the host and any competing phases, each relaxed within its symmetry and searched for lower magnetic states in small cells. Those phases were picked from lists of known and predicted crystals by earlier calculations and learned potentials' estimates, so one may have been missed. Unmeasured cells that seem to be only the host with a little of the guest weren't counted."], "on HSE06": ["Our DFT code then relaxed the perfect cell and two of the defect's structures in HSE06, on the same lattice but without dispersion forces. The perfect cell's atoms hardly moved. The valence-band top is the perfect cell's highest level, moved by HSE06's step from its k-point to the true top, and the gap of 0.4 eV is HSE06's by our DFT code. Spin–orbit coupling is left out, and may narrow that gap by up to a few tenths of an eV.", "At each structure's end our DFT code searched for a lower electronic state, with the net spin free. The atoms were held in that search, so it can miss a state that is lower only once they have moved. For the states that count it found none more than 0.03 eV lower.", "With r²SCAN+rVV10, VASP also relaxed the states that are stable or nearly so in a larger supercell, of 128 atoms whose images lie 18.4 Å apart, and corrected them likewise. That changed their energies by −0.02 eV at −1. In that cell they and the perfect crystal were last relaxed with four k-points in place of one, which by itself changed their energies by up to 0.01 eV. HSE06 wasn't run in that cell, and its energies at those charges are given the same changes. Any other charge takes the change of the nearest one that was repeated.", "As the Fermi level rises through the gap, the defect's charge goes from 0 to −1. (0/−1) is shallow: no deeper state of its hole was found, and a hydrogen-like model with a calculated band mass of 0.31 free-electron masses binds it by roughly 0.016 eV. No positive state was found to be stable in the gap.", "Counting from the valence-band top, the study from r²SCAN+rVV10's energies, in the same gap, has (0/−1) shallow, about 0.016 eV from the valence-band top by a hydrogen-like model.", "In HSE06 some of the charge is in a band at a charge of 0, so that state is left out.", "The defect's own relaxation in HSE06 gained 0.00 eV at −1.", "These further numbers aren't settled. A state at a charge of 0 isn't counted, since some of the charge is in a band. If it is counted, then by HSE06's own states, at 0 and −1, (0/−1) lies 0.05 eV above the valence-band top. The energy of so spread a hole depends on the cell. At its one k-point, the perfect crystal's highest filled level lies 0.17 eV below the valence-band top, and the hole gains up to 0.07 eV by exchange with itself.", "A shallow level's depth isn't the hybrid's own, since the model takes the mass and permittivity that the study in r²SCAN used."], "on DD-RSH-CAM": ["Our DFT code then relaxed the perfect cell and two of the defect's structures in DD-RSH-CAM, on the same lattice but without dispersion forces. The perfect cell's atoms hardly moved. The valence-band top is the perfect cell's highest level, moved by DD-RSH-CAM's step from its k-point to the true top, and the gap of 0.4 eV is DD-RSH-CAM's by our DFT code. Spin–orbit coupling is left out, and may narrow that gap by up to a few tenths of an eV. DD-RSH-CAM's share of exact exchange falls from 100% at short range to 7% at long range, which is the inverse of the crystal's electronic permittivity, and is half way between at 0.4 Å.", "At each structure's end our DFT code searched for a lower electronic state, with the net spin free. The atoms were held in that search, so it can miss a state that is lower only once they have moved. For the states that count it found none more than 0.03 eV lower.", "With r²SCAN+rVV10, VASP also relaxed the states that are stable or nearly so in a larger supercell, of 128 atoms whose images lie 18.4 Å apart, and corrected them likewise. That changed their energies by −0.02 eV at −1. In that cell they and the perfect crystal were last relaxed with four k-points in place of one, which by itself changed their energies by up to 0.01 eV. DD-RSH-CAM wasn't run in that cell, and its energies at those charges are given the same changes. Any other charge takes the change of the nearest one that was repeated.", "As the Fermi level rises through the gap, the defect's charge goes from 0 to −1. (0/−1) is shallow: no deeper state of its hole was found, and a hydrogen-like model with a calculated band mass of 0.31 free-electron masses binds it by roughly 0.016 eV. No positive state was found to be stable in the gap.", "Counting from the valence-band top, the study from r²SCAN+rVV10's energies, in HSE06's gap of 0.4 eV, has (0/−1) shallow, about 0.016 eV from the valence-band top by a hydrogen-like model.", "In DD-RSH-CAM some of the charge is in a band at a charge of 0, so that state is left out.", "The defect's own relaxation in DD-RSH-CAM gained 0.00 eV at −1.", "These further numbers aren't settled. A state at a charge of 0 isn't counted, since some of the charge is in a band. If it is counted, then by DD-RSH-CAM's own states, at 0 and −1, (0/−1) lies 0.11 eV above the valence-band top. The energy of so spread a hole depends on the cell. At its one k-point, the perfect crystal's highest filled level lies 0.15 eV below the valence-band top, and the hole gains up to 0.11 eV by exchange with itself.", "A shallow level's depth isn't the hybrid's own, since the model takes the mass and permittivity that the study in r²SCAN used."]}, "run_times": ["HSE06 single point, with a search for lower states, in our DFT code (54 atoms): 195 s on 8 vCPUs (AMD EPYC).", "HSE06 relaxation, with a search for lower states, in our DFT code, 3 runs (54 atoms): 96 to 466 s each on 8 vCPUs (AMD EPYC, Intel Xeon).", "HSE06 band edges of the host in our DFT code (2 atoms): 6 s on 16 vCPUs (AMD EPYC).", "DD-RSH-CAM single point, with a search for lower states, in our DFT code (54 atoms): 255 s on 8 vCPUs (AMD EPYC).", "DD-RSH-CAM relaxation, with a search for lower states, in our DFT code, 3 runs (54 atoms): 141 to 661 s each on 8 vCPUs (AMD EPYC, Intel Xeon).", "DD-RSH-CAM band edges of the host in our DFT code (2 atoms): 6 s on 16 vCPUs (AMD EPYC).", "HSE06 single point of a reference in our DFT code, 2 runs (2 atoms): 7 to 18 s each on 8 vCPUs (AMD EPYC).", "r²SCAN+rVV10 single point, with a search for lower states, in our DFT code, 2 runs (54 atoms): 39 to 46 s each on 8 vCPUs (AMD EPYC).", "r²SCAN+rVV10 single point of a reference in our DFT code, 2 runs (2 atoms): 5 s each on 8 vCPUs (AMD EPYC, Intel Xeon)."]}